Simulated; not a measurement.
{"formula": "Li2NiH5", "space_group": "Cmcm", "property": "magnetic ground state among collinear orders", "method": {"name": "r²SCAN", "program": "dft", "known_error": "On insulators without a U in our tests, it told rightly whether a magnet has a net moment or is an antiferromagnet in 124 of 135, missed measured ordered moments by 0.4 μB on average, and gave an order to 9 of 22 that really have none. Its competing phases and elements may have used any of our builds. Put on one zero, their energies agreed within 0.13 meV per atom in nine of ten, but about one magnetic run in fifty ended in another state."}, "notes": ["The moments are spins alone, and a site's is that within a sphere whose radius is about 0.4 of its atom's shortest bond."], "caution": "Some of these results are doubtful; see the notes after them.", "structure": {"cell": {"a": 3.458, "b": 8.949, "c": 8.233}, "sites": [["Li", "8f", 0, 0.1498, 0.0811], ["Ni", "4c", 0, 0.8235, 0.25], ["H", "4c", 0, 0.321, 0.25], ["H", "8f", 0, 0.0552, 0.626], ["H", "8f", 0, 0.2922, 0.6176]], "relaxed_in": "r²SCAN", "starting_structure": "a calculated one from the Alexandria database"}, "values": {"magnetic_order": "antiferromagnetic", "kind_of_order_is_decided_in_this_method": true, "net_moment_μB_per_formula_unit": 0.0, "site_moments_μB": {"Ni": [0.13, -0.13]}, "list_of_orders": [{"order": "the ground state's order (spins opposed in all of the Ni–Ni pairs at 3.46 Å and all at 5.19 Å)", "energy_meV_per_magnetic_atom": -6.5}, {"order": "spins opposed in all of the Ni–Ni pairs at 3.46 Å and none at 5.19 Å", "energy_meV_per_magnetic_atom": -6.0}, {"order": "no moments", "energy_meV_per_magnetic_atom": 0}]}, "ground_state": {"method": "r²SCAN", "program": "dft", "energy_above_hull_meV_per_atom": 49}, "notes_on_the_results": {"notes": ["By their coarse meshes of k-points, the list's energies can be several meV off.", "Spins are opposed in all of the Ni–Ni pairs at 3.46 Å and in half at 4.65 Å. The spins form (110) layers 1.1 to 2.1 Å apart, two up and two down.", "This is the lowest state found from ten collinear starts. The list's distances and energies, per Ni, are from rougher runs with fewer k-points, on the structure relaxed from parallel spins. With the full k-points, and relaxed only where that promised a gain, this state lies 1.8 meV per Ni below the state without moments. Relaxing this order promised next to no gain, so its structure is the one to which the parallel start relaxed.", "In r²SCAN, a gap as narrow as this crystal's is often half the real one, or less."]}}